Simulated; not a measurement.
{"formula": "CsMn3O6", "space_group": "C2/m", "property": "electric field gradients and quadrupole couplings", "method": {"name": "r²SCAN+U (U = 1.7 eV on Mn)", "program": "dft", "known_error": "In our tests on 74 crystals, none a known magnet or with a U, 83 quadrupole couplings lay typically 10% from the measured ones, but small ones can be far off, and in four salts with nearly degenerate d orbitals Fe's Mössbauer splittings were mostly 1.6 to 3 times too large."}, "notes": ["The gradients are for atoms at rest. Vzz is the tensor's principal value of largest size. A coupling is the size of eQVzz/h, for the isotope's tabulated quadrupole moment Q (Stone, IAEA, INDC(NDS)-0833, 2021). A site's number counts its element's sites in the structure's order.", "The gradients are those of the magnetic state, whose order, uneven filling of the orbitals or slight distortion can give a site a gradient or an asymmetry that the structure's symmetry forbids. Where it makes a site's atoms differ, the largest is given. An NQR line leaves out the hyperfine field of that order, which would split it.", "The remaining notes are on the crystal's structure and ground state.", "In our tests on oxides, the gap in r²SCAN with a U missed measured ones by 0.5 eV on average, and was about as often too wide as too narrow.", "r²SCAN+U can choose the wrong magnetic order, or give one to a crystal that really has none."], "caution": "Some of these results are doubtful; see the notes after them.", "structure": {"cell": {"a": 4.96, "b": 8.817, "c": 7.288, "beta": 103.25}, "sites": [["Cs", "2a", 0, 0, 0], ["Mn", "2d", 0, 0.5, 0.5], ["Mn", "4h", 0, 0.1687, 0.5], ["O", "4i", 0.2102, 0, 0.6339], ["O", "8j", 0.2238, 0.3221, 0.6415]], "relaxed_in": "r²SCAN+U (U = 1.7 eV on Mn)", "starting_structure": "a calculated one, made by putting other elements into a structure from the Materials Project or the Crystallography Open Database and relaxing it with the learned potential PET-OMat"}, "values": {"sites": {"Cs": {"Vzz_1e21_V_per_m2": -16.4, "asymmetry": 0.19, "isotope": "133Cs", "quadrupole_coupling_size_MHz": 1.36, "highest_NQR_line_MHz": 0.29}, "Mn1": {"Vzz_1e21_V_per_m2": 7.17, "asymmetry": 0.01, "Vzz_axis": "at 18° to its shortest bond (to O)", "isotope": "55Mn", "quadrupole_coupling_size_MHz": 57.2, "highest_NQR_line_MHz": 17.2}, "Mn2": {"Vzz_1e21_V_per_m2": -2.62, "asymmetry": 0.52, "Vzz_axis": "towards a neighbouring O", "isotope": "55Mn", "quadrupole_coupling_size_MHz": 20.9, "highest_NQR_line_MHz": 5.98}, "O1": {"Vzz_1e21_V_per_m2": -3.44, "asymmetry": 0.32, "isotope": "17O", "quadrupole_coupling_size_MHz": 2.13, "highest_NQR_line_MHz": 0.626}, "O2": {"Vzz_1e21_V_per_m2": -3.84, "asymmetry": 0.93, "isotope": "17O", "quadrupole_coupling_size_MHz": 2.38, "highest_NQR_line_MHz": 0.636}}}, "ground_state": {"method": "r²SCAN+U", "program": "dft", "energy_above_hull_meV_per_atom": 0, "magnetic_order": "antiferromagnetic"}, "notes_on_the_results": {"notes": ["By Löwdin's projections, Mn1's d orbitals hold 5.05 electrons, and dxy + dx²−y² − (dxz + dyz)/2 − dz² is +0.39, with z along the axis of Vzz; Mn2's d orbitals hold 4.99 electrons, and dxy + dx²−y² − (dxz + dyz)/2 − dz² is −0.02, with z along the axis of Vzz. These counts move charge from anions to cations, so they compare only between sites with like neighbours, and to about 0.03 electron. A positive imbalance makes Vzz more positive, but uneven p orbitals, which aren't counted, often outweigh it.", "Where the asymmetry is near 1, Vzz's sign and axis say little.", "The remaining notes are on the crystal's structure and ground state.", "The electrons with a U may settle in several states, and this is the lowest that a search found in this cell."]}, "run_times": {"this_property": ["r²SCAN+U single point with electric field gradients (20 atoms, 120 k-points, spin-polarised): 13 s on 16 vCPUs (AMD EPYC).", "r²SCAN+U single point (20 atoms, 120 k-points, spin-polarised): 51 s on 16 vCPUs (Intel Xeon).", "Together these used 17 vCPU-minutes."]}}